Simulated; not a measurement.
{"formula": "PbS", "space_group": "Fm-3m", "property": "relaxed structure and ground state", "method": {"name": "vdW-DF2", "program": "VASP 6.6.1", "in_general": "The crystal is relaxed with density functional theory in VASP, a plane-wave PAW code, using vdW-DF2, a nonlocal van der Waals functional, with spin. DFT starts from a learned potential's guess (PET-MAD or PET-OMat) where that lies near the starting structure, and from the starting structure too where the guess goes far. A few collinear magnetic orders are tried wherever a moment survives, and the relaxation keeps the starting symmetry unless such an order lowers it. All this is at 0 K, for perfectly ordered crystals, without zero-point energy, spin–orbit coupling or a Hubbard U. VASP gives the energies, forces and stresses, and our own optimiser moves the atoms and the cell, with the stress corrected for the finite cutoff.", "caveats": ["Spin–orbit coupling, which is left out, may narrow or close this gap. In our tests on 186 insulators with lead, pooled over methods from PBE and r²SCAN to hybrids and G₀W₀, it took 0.3 eV off the gap in the median, and up to 1.4."]}, "structure": {"cell": {"a": 6.178}, "sites": [["Pb", "4a", 0, 0, 0], ["S", "4b", 0.5, 0.5, 0.5]], "relaxed_in": "vdW-DF2", "starting_structure": "a measured one from the Crystallography Open Database", "before_relaxation": {"space_group": "Fm-3m", "cell": {"a": 5.93}, "sites": [["Pb", "4a", 0, 0, 0], ["S", "4b", 0.5, 0.5, 0.5]]}}, "values": {"volume_Å3_per_atom": 29.47, "density_g_per_cm3": 6.74, "formation_energy_eV_per_atom": -0.705, "band_gap_eV": 0.78, "least_direct_gap_eV": 0.78, "magnetic_order": "none"}, "measured": ["Measured at 250 K: a = 5.930 Å (Noda et al., Acta Crystallographica C, 1987; COD 9013402). The relaxed volume is 13.1% larger."], "notes_on_the_results": {"notes": ["Relaxed PbS: space group Fm-3m, 2 atoms in the primitive cell, 29.47 Å³ per atom, 6.74 g/cm³", "Neighbours: Pb has 6 S at 3.09 Å [PbS₆ octahedron]. S has 6 Pb at 3.09 Å.", "Formation energy: −0.705 eV per atom, from fcc Pb (space group Fm-3m) and orthorhombic S₈ (space group Fddd).", "Magnetism: no moments survive from a start with parallel spins.", "Band gap (vdW-DF2): 0.78 eV, direct, at L. Spin–orbit coupling, which is left out, may narrow or close this gap. In our tests on 186 insulators with lead, pooled over methods from PBE and r²SCAN to hybrids and G₀W₀, it took 0.3 eV off the gap in the median, and up to 1.4."]}, "run_times": {"this_calculation": ["VASP, vdW-DF2 single point (2 atoms, 5×5×5 k-mesh, spin-polarised, light settings): 15 s on 16 vCPUs (Intel Xeon).", "The learned potential PET-OMat, finite-difference Hessian to precondition DFT's relaxation, 2 runs (2 atoms): 8 to 9 s each on 4 vCPUs (AMD EPYC).", "VASP, vdW-DF2 relaxation, 2 runs (2 atoms, 3 steps): 32 s (5×5×5 k-mesh) and 42 s (7×7×7 k-mesh) on 16 vCPUs.", "VASP, vdW-DF2 single point with band energies (2 atoms, 6×6×6 k-mesh, bands at 49 k-points): 21 s on 16 vCPUs (AMD EPYC).", "Together these used 30 vCPU-minutes."]}}